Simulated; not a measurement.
{"formula": "LaC2", "space_group": "I4/mmm", "property": "relaxed structure and ground state", "method": {"name": "vdW-DF-cx", "program": "VASP 6.6.1", "in_general": "The crystal is relaxed with density functional theory in VASP, a plane-wave PAW code, using vdW-DF-cx, a nonlocal van der Waals functional, with spin. DFT starts from a learned potential's guess (PET-MAD or PET-OMat) where that lies near the starting structure, and from the starting structure too where the guess goes far. A few collinear magnetic orders are tried wherever a moment survives, and the relaxation keeps the starting symmetry unless such an order lowers it. All this is at 0 K, for perfectly ordered crystals, without zero-point energy, spin–orbit coupling or a Hubbard U. VASP gives the energies, forces and stresses, and our own optimiser moves the atoms and the cell, with the stress corrected for the finite cutoff."}, "structure": {"cell": {"a": 3.897, "c": 6.547}, "sites": [["La", "2a", 0, 0, 0], ["C", "4e", 0, 0, 0.4008]], "relaxed_in": "vdW-DF-cx", "starting_structure": "a measured one from the Crystallography Open Database", "before_relaxation": {"space_group": "I4/mmm", "cell": {"a": 3.934, "c": 6.572}, "sites": [["La", "2a", 0, 0, 0], ["C", "4e", 0, 0, 0.403]]}}, "values": {"volume_Å3_per_atom": 16.57, "density_g_per_cm3": 5.44, "formation_energy_eV_per_atom": -0.224, "band_gap_eV": 0.0, "magnetic_order": "none"}, "measured": ["Measured at an unlisted temperature: a = 3.934 Å and c = 6.572 Å (Atoji et al., Journal of the American Chemical Society 80, 1804, 1958; COD 4124622). The relaxed volume is 2.2% smaller. In the measured cell, the relaxed fractional coordinates put every atom within 0.02 Å of its measured place."], "notes_on_the_results": {"notes": ["Relaxed LaC₂: space group I4/mmm, 3 atoms in the primitive cell, 16.57 Å³ per atom, 5.44 g/cm³", "Neighbours: La has 10 C (2 at 2.62 and 8 at 2.83 Å) and 4 La at 3.90 Å. C has 1 C at 1.30 Å and 5 La (1 at 2.62 and 4 at 2.83 Å).", "Formation energy: −0.224 eV per atom, from double hcp La (space group P6_3/mmc) and graphite (space group P6_3/mmc).", "Magnetism: no moments. No lower state came from starting with parallel spins.", "Band gap (vdW-DF-cx): none, so it is a metal. The density of states at the Fermi level, averaged over about 0.1 eV, is 0.35 per eV per atom."]}, "run_times": {"this_calculation": ["VASP, vdW-DF-cx single point, 3 runs (3 atoms, light settings): from 21 s (5×5×5 k-mesh, spin-polarised) to 24 s (8×8×8 k-mesh, spin-polarised) on 16 vCPUs (AMD EPYC), summing to 66 s.", "The learned potential PET-OMat, finite-difference Hessian to precondition DFT's relaxation, 2 runs (3 atoms): 10 to 12 s each on 4 vCPUs (Intel Xeon).", "VASP, vdW-DF-cx relaxation, 2 runs (3 atoms): 79 s (432 k-points, 4 steps) and 93 s (2,304 k-points, 3 steps) on 16 vCPUs.", "VASP, vdW-DF-cx single point with band energies (3 atoms, 800 k-points, bands at 187 k-points): 32 s on 16 vCPUs (AMD EPYC).", "Together these used 73 vCPU-minutes."]}}